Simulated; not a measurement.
{"formula": "Mg2CdZnO4", "space_group": "I-42m", "property": "point defect", "of": {"defect": "interstitial H"}, "method": {"name": "HSE06 supercell at one k-point, with the atoms held where r²SCAN left them after a search in PBEsol, and corrected for its size", "program": "VASP 6.6.1, with our DFT code for the band gap and the permittivities, and pydefect 0.10.1 for the correction", "known_error": "Hydrogen's levels were 0.09 eV from measured ones on average in eight semiconductors."}, "notes": ["Charges from +1 to −1 were calculated, in a supercell of 80 atoms whose images lie 10.4 Å apart. There, at one mean-value k-point, away from Γ, VASP relaxed ten defect structures with PBEsol, and then, with r²SCAN, the best at each charge that the defect held. A relaxation stops, often at its first step in the second functional, once it is predicted to gain under 4 meV more in the first or 8 meV in the second, and that gain is counted. One that runs out of steps may have up to 50 meV left. The size correction (after Kumagai and Oba) uses a static permittivity of 7.2 to 7.5 by axis.", "Only its likeliest places were calculated, so a lower one may have been missed. Only the nearest neighbours are listed, so longer bonds may be left out.", "The remaining notes are on the crystal's structure and ground state.", "The gap of an oxide of Zn, Cd, In or tetravalent Sn in r²SCAN is often half the real one."], "caution": "Some of these results are doubtful; see the notes after them.", "values": {"host_band_gap_eV": 2.99, "stable_charges": [1, 0], "transition_levels": [{"charges": "+1/0", "above_valence_band_eV": 2.92, "below_conduction_band_eV": 0.07, "kind": "shallow donor"}]}, "structure": {"cell": {"a": 4.707, "c": 9.241}, "sites": [["Mg", "4d", 0, 0.5, 0.25], ["Cd", "2a", 0, 0, 0], ["Zn", "2b", 0, 0, 0.5], ["O", "8i", 0.2304, 0.2304, 0.3649]], "relaxed_in": "r²SCAN", "starting_structure": "a calculated one from the Alexandria database"}, "ground_state": {"method": "r²SCAN", "program": "our DFT code", "energy_above_hull_meV_per_atom": 99, "magnetic_order": "none"}, "notes_on_the_results": {"notes": ["VASP then ran HSE06 on two of the defect's structures and on the perfect cell, with the atoms held. Those are the states that were stable in r²SCAN or might become so, and the hybrid hasn't tested any other charge. The valence-band top is the perfect cell's highest level, moved by r²SCAN's step from its k-point to the true top, and the gap of 3.0 eV is HSE06's by our DFT code.", "As the Fermi level rises through the gap, the defect's charge goes from +1 to 0. (+1/0) is shallow: no deeper state of its electron was found, and a hydrogen-like model with a calculated band mass of 0.28 free-electron masses binds it by roughly 0.071 eV. No negative state was found to be stable in the gap.", "Counting from the valence-band top, the study from r²SCAN's energies, in the same gap, has (+1/0) shallow, about 0.071 eV from the conduction-band bottom by a hydrogen-like model.", "At a charge of +1, it has 1 O at 0.99 Å.", "In HSE06 some of the charge is in a band at a charge of 0, so that state is left out.", "These further numbers aren't settled. A state at a charge of 0 isn't counted, since some of the charge is in a band. If it is counted, then by HSE06's own states, at +1 and 0, (+1/0) lies 0.18 eV inside the conduction band. The energy of so spread an electron depends on the cell. At its one k-point, the perfect crystal's lowest empty level lies 0.63 eV above the conduction-band bottom, and the electron gains up to 0.13 eV by exchange with itself.", "A shallow level's depth isn't the hybrid's own, since the model takes its mass and permittivity from the study in r²SCAN. HSE06 often makes so wide a gap too narrow, by a few tenths of an eV or, in the widest, by over 2 eV, so levels may lie further from one edge or both than is given, and one just inside the true gap may be missed."]}, "run_times": {"this_property": ["Our DFT code, r²SCAN single point (8 atoms, 5×5×5 k-mesh): 4 s on 4 vCPUs (AMD EPYC 9R45).", "Our DFT code, HSE06 single point with band energies (8 atoms, 5×5×5 k-mesh, bands at 1 k-point): 26 s on 16 vCPUs (Intel Xeon).", "Our DFT code, r²SCAN single point with band energies (8 atoms, 6×6×6 k-mesh, bands at 4 k-points): 7 s on 4 vCPUs (Intel Xeon).", "Our DFT code, r²SCAN DFPT Γ-point phonons, permittivity and Born charges with their ground state (8 atoms, 128 k-points, further k-points of its own for the field's response): 39 s on 4 vCPUs (AMD EPYC).", "pydefect, finite-size charge corrections, 11 runs: 2 to 3 s each on 4 vCPUs (AMD EPYC), summing to 30 s.", "Its runs, timed or not, include those on the perfect crystal, and the semilocal search for the defect's structures."]}}